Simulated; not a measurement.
{"material": "AlN with Y on 25% of the cation sites, with the dopants in quasi-random arrangement 3, stress-free", "wanted": "its permittivity, stiffness and piezoelectric constants", "series": ["AlN with 12 Y on cation sites, in a cell of 48 formula units, stress-free: the dopants' arrangement changes", "AlN with 12 X on cation sites, in a cell of 48 formula units, with the dopants in quasi-random arrangement 3, stress-free: the element X changes", "AlN with n Y on cation sites, in a cell of 48 formula units, with the dopants in quasi-random arrangement 3, stress-free: the number n changes"], "method": "Plane-wave PAW DFT in our DFT code, at 0 K, in a neutral periodic cell of 48 formula units, Al36Y12N48, with a smooth cutoff centred at 570 eV (510 in HSE06). Structures were searched with the learned potential PET-MAD, and relaxed on the forces of r²SCAN+rVV10. The cations are in one fixed quasi-random arrangement. The cell's a and c are relaxed, and it keeps its hexagonal shape. Values in r²SCAN, PBEsol, LDA and HSE06 are each relaxed again in that functional, on its own lattice. Gaps are between the last filled and the first empty level on four k-points that include Γ, after a search for lower electronic states. Optical permittivities and Born charges are by perturbation theory, on k-points that our DFT code refines. The ions' harmonic response, the stiffness and the Berry phases are by finite differences on the k-point (¼, ¼, ¼), and in HSE06 on those four points.", "definitions": "Permittivities are relative and at fixed strain, stiffnesses are at fixed field, and piezoelectric constants are the proper ones. All are those of one domain, with no part from moving walls, hopping defects or a change of phase. Axis 3 is c, from a cation to the anion that it bonds along c, and the tensors are averaged about it. d33f = e33/C33 and e31f = e31 − e33·C13/C33 are a clamped film's, kt² = e33²/(e33² + ε₀·ε33·C33), and the sound speed is the longitudinal one at open circuit. The effective polar frequency is that at which one vibration with all the Born charges' strength would give the ions' part of the permittivity. The shifts are means along axis 3, for a field or a strain along it, and linearity is tested only there. Coordinations are Hoppe's effective ones.", "known_errors": ["Mean errors of r²SCAN+rVV10 against measurements at room temperature, with marks that were set beforehand: undoped wurtzites' stiffness, 5% on 15 values (mark 10%); undoped wurtzites' piezoelectric constants, 17% on 6 values (mark 20%); undoped wurtzites' static permittivity, 8% on 5 values (mark 15%); AlScN's stiffness, 5% on 14 values (mark 10%) and 8% on 6 changes with doping (mark 50%); AlScN's piezoelectric constants e, 10% on 11 values (mark 20%) and 22% on 2 changes with doping (mark 50%); AlScN's piezoelectric constants d, 13% on 7 values (mark 30%); d33 in wurtzite alloys other than AlScN, 57% on 4 values (mark 30%), which misses; their gain in d33, 37% on 6 changes with doping (mark 50%); AlN alloys' coupling, 36% on 7 values (mark 30%) and 65% on 2 changes with doping (mark 50%), which misses; AlN alloys' sound speed, 6% on 5 values (mark 7%) and 20% on 3 changes with doping (mark 50%); AlN alloys' static permittivity, 19% on 8 values (mark 20%); wurtzites' optical permittivity, 12% on 11 values (mark 10%) and 37% on 5 changes with doping (mark 50%), which misses.", "For AlN and its alloys alone, the sizes were off by these amounts: static permittivity −35 to +15% (9 values); constants e −13 to +24% (14 values); constants d −22 to +28% (9 values); coupling −4 to +94% (7 values); stiffness −16 to +14% (19 values); optical permittivity −6 to −3% (3 values).", "Most alloys' measured values are films' or resonators', and laboratories differ by up to about half, so that error may not all be the method's. Strained films, GaN's piezoelectric constants and hosts other than AlN, GaN and ZnO weren't checked against measurements.", "Against denser k-meshes, in three alloys, the semilocal permittivities, stiffnesses and e33 moved by 0.2% at most, and the shears' e by under 2%.", "In 8 polar cells VASP, along our DFT code's patterns of shifts, differed on average by 12.6% in the ions' part of ε33, 1.2% in e33 and 0.3% in C33.", "In 12 nitride alloys, the standard deviation between two or three quasi-random arrangements was 0 to 8% in e33, 1 to 12% in d33f and 0 to 5% in ε33."], "phases": {"wurtzite": {"static_permittivity_33": {"r²SCAN+rVV10": 12.12, "r²SCAN": 12.16, "PBEsol": 12.95, "LDA": 12.64, "HSE06": 12.06}, "static_permittivity_11": {"r²SCAN+rVV10": 9.96, "r²SCAN": 9.98, "PBEsol": 10.48, "LDA": 10.3, "HSE06": 9.74}, "optical_permittivity_33": {"r²SCAN+rVV10": 5.08, "r²SCAN": 5.05, "PBEsol": 5.58, "LDA": 5.49, "HSE06": 4.88}, "optical_permittivity_11": {"r²SCAN+rVV10": 4.98, "r²SCAN": 4.95, "PBEsol": 5.44, "LDA": 5.38, "HSE06": 4.76}, "e33_C_per_m2": {"r²SCAN+rVV10": 1.91, "r²SCAN": 1.86, "PBEsol": 2.03, "LDA": 2.09, "HSE06": 1.94}, "e31_C_per_m2": {"r²SCAN+rVV10": -0.7, "r²SCAN": -0.67, "PBEsol": -0.72, "LDA": -0.76, "HSE06": -0.69}, "e15_C_per_m2": {"r²SCAN+rVV10": -0.37, "r²SCAN": -0.35, "PBEsol": -0.37, "LDA": -0.4, "HSE06": -0.35}, "d33_pm_per_V": {"r²SCAN+rVV10": 12.3, "r²SCAN": 11.8, "PBEsol": 14.9, "LDA": 14.8, "HSE06": 12.7}, "d31_pm_per_V": {"r²SCAN+rVV10": -5.2, "r²SCAN": -4.9, "PBEsol": -6.2, "LDA": -6.2, "HSE06": -5.3}, "d15_pm_per_V": {"r²SCAN+rVV10": -4.4, "r²SCAN": -4.1, "PBEsol": -4.7, "LDA": -4.8, "HSE06": -4.0}, "d33f_pm_per_V": {"r²SCAN+rVV10": 7.5, "r²SCAN": 7.32, "PBEsol": 8.71, "LDA": 8.55, "HSE06": 7.74}, "e31f_C_per_m2": {"r²SCAN+rVV10": -1.59, "r²SCAN": -1.52, "PBEsol": -1.74, "LDA": -1.82, "HSE06": -1.61}, "thickness_coupling_kt2_percent": {"r²SCAN+rVV10": 11.8, "r²SCAN": 11.2, "PBEsol": 13.4, "LDA": 13.8, "HSE06": 12.3}, "C33_GPa": {"r²SCAN+rVV10": 255, "r²SCAN": 254, "PBEsol": 233, "LDA": 245, "HSE06": 251}, "C11_GPa": {"r²SCAN+rVV10": 272, "r²SCAN": 273, "PBEsol": 259, "LDA": 270, "HSE06": 276}, "C12_GPa": {"r²SCAN+rVV10": 145, "r²SCAN": 141, "PBEsol": 140, "LDA": 149, "HSE06": 143}, "C13_GPa": {"r²SCAN+rVV10": 118, "r²SCAN": 116, "PBEsol": 117, "LDA": 124, "HSE06": 119}, "C44_GPa": {"r²SCAN+rVV10": 85, "r²SCAN": 86, "PBEsol": 80, "LDA": 83, "HSE06": 88}, "sound_speed_along_c_km_per_s": {"r²SCAN+rVV10": 8.59, "r²SCAN": 8.56, "PBEsol": 8.3, "LDA": 8.43, "HSE06": 8.55}, "gap_eV": {"r²SCAN+rVV10": 3.38, "r²SCAN": 3.4, "PBEsol": 2.82, "LDA": 2.97, "HSE06": 4.16}, "lattice_constants_A": {"r²SCAN+rVV10": [3.292, 5.107], "r²SCAN": [3.296, 5.118], "PBEsol": [3.297, 5.098], "LDA": [3.271, 5.056], "HSE06": [3.294, 5.099]}, "what_explains_them_in_r²SCAN+rVV10": {"c_over_a": 1.551, "mean_u": 0.3908, "least_and_most_buckling_of_a_column_A": [0.25, 0.7], "volume_per_cation_site_A3": 23.96, "density_g_per_cm3": 3.914, "by_element": {"Al": {"coordination": 3.9, "bond_A": 1.918, "bader_charge_e": 2.48, "born_charge_11_33_e": [2.6, 2.74], "shift_against_N_pm_per_MV_per_cm": 0.27, "shift_against_N_pm_per_percent_of_strain": 0.86}, "Y": {"coordination": 4.1, "bond_A": 2.21, "bader_charge_e": 1.96, "born_charge_11_33_e": [3.19, 3.32], "shift_against_N_pm_per_MV_per_cm": 0.43, "shift_against_N_pm_per_percent_of_strain": 2.27}, "N": {"coordination": 3.5, "bond_A": 1.948, "bader_charge_e": -2.35, "born_charge_11_33_e": [-2.75, -2.88]}}, "largest_shear_stress_that_the_held_shape_leaves_GPa": 0.9, "effective_polar_frequency_11_33_per_cm": [559, 494], "ions'_part_of_the_permittivity_33": {"linear": 7.04, "between fields of ±1 MV/cm": 7.02}, "with_the_ions_clamped": {"e33_C_per_m2": -0.49, "C33_GPa": 379}, "ions'_part_of_e33_C_per_m2": {"linear": 2.4, "between strains of ±0.5%": 2.41}}}}, "changes": {"from": "AlN with Y on 25% of the cation sites, stress-free", "the wurtzite phase's static permittivity along c": {"r²SCAN+rVV10": -0.37, "r²SCAN": -0.4, "PBEsol": -0.39, "LDA": -0.4, "HSE06": -0.43, "methods_agree_on_the_sign": "yes"}, "the wurtzite phase's e33, in C/m²": {"r²SCAN+rVV10": -0.01, "r²SCAN": 0.0, "PBEsol": -0.02, "LDA": -0.04, "HSE06": 0.0, "methods_agree_on_the_sign": "too close to tell"}, "the wurtzite phase's d33 with its plane clamped, in pm/V": {"r²SCAN+rVV10": 0.2, "r²SCAN": 0.21, "PBEsol": 0.15, "LDA": 0.08, "HSE06": 0.25, "methods_agree_on_the_sign": "yes"}, "the wurtzite phase's thickness coupling kt², in %": {"r²SCAN+rVV10": 0.6, "r²SCAN": 0.5, "PBEsol": 0.4, "LDA": 0.3, "HSE06": 0.7, "methods_agree_on_the_sign": "yes"}, "the wurtzite phase's C33, in GPa": {"r²SCAN+rVV10": -8, "r²SCAN": -8, "PBEsol": -7, "LDA": -6, "HSE06": -9, "methods_agree_on_the_sign": "yes"}}, "r²SCAN+rVV10_structure_of_the_wurtzite_phase": {"cell_A": [[9.875, 0.0, 0.0], [0.0, 11.403, 0.0], [0.0, 0.0, 10.214]], "fractional_positions": {"Al": "0.0038 0.0085 0.9971; 0.1623 0.2454 0.9991; 0.9973 0.1653 0.2477; 0.1658 0.3963 0.2489; 0.9954 0.0075 0.5031; 0.1663 0.2553 0.5000; 0.0022 0.1671 0.7515; 0.1663 0.4092 0.7527; 0.0059 0.4825 0.9934; 0.0059 0.4913 0.5133; 0.1613 0.7413 0.5249; 0.9890 0.6548 0.7559; 0.1671 0.9322 0.7562; 0.3366 0.0195 0.0010; 0.4926 0.2551 0.9956; 0.3367 0.1816 0.2447; 0.4898 0.4146 0.2512; 0.4978 0.2606 0.5077; 0.3315 0.1717 0.7569; 0.4877 0.4110 0.7489; 0.3227 0.4778 0.9968; 0.5129 0.9250 0.2574; 0.3250 0.4909 0.5078; 0.3367 0.6527 0.7506; 0.4923 0.9223 0.7543; 0.8407 0.2492 0.9927; 0.6754 0.0160 0.5179; 0.8394 0.2501 0.5151; 0.6661 0.1784 0.7455; 0.8422 0.4100 0.7494; 0.8392 0.7499 0.0010; 0.6631 0.6678 0.2559; 0.8271 0.9233 0.2466; 0.6676 0.4929 0.5154; 0.6705 0.6750 0.7552; 0.8497 0.9123 0.7523", "Y": "0.1610 0.7512 0.9624; 0.0059 0.6558 0.2415; 0.1663 0.9263 0.2378; 0.3277 0.0129 0.4923; 0.4953 0.7564 0.0044; 0.3342 0.6463 0.2547; 0.5051 0.7520 0.4963; 0.6802 0.0037 0.9723; 0.6615 0.1587 0.2570; 0.8240 0.4162 0.2530; 0.6617 0.4973 0.9747; 0.8453 0.7588 0.4898", "N": "0.9754 0.0104 0.1815; 0.1628 0.2359 0.1889; 0.0050 0.1698 0.4422; 0.1626 0.4122 0.4419; 0.0018 0.0047 0.6917; 0.1665 0.2472 0.6902; 0.9994 0.1658 0.9371; 0.1631 0.4032 0.9367; 0.0181 0.4752 0.1776; 0.1768 0.7506 0.1742; 0.0204 0.6471 0.4619; 0.1387 0.8989 0.4589; 0.0044 0.4938 0.6996; 0.1629 0.7503 0.7195; 0.9769 0.6424 0.9461; 0.1728 0.9494 0.9477; 0.3629 0.0202 0.1972; 0.4902 0.2624 0.1822; 0.3350 0.1982 0.4323; 0.4994 0.4203 0.4478; 0.3318 0.0076 0.7060; 0.4939 0.2501 0.6931; 0.3303 0.1754 0.9432; 0.4733 0.4035 0.9286; 0.3229 0.4649 0.1842; 0.5095 0.7628 0.2336; 0.3145 0.6543 0.4734; 0.5259 0.9419 0.4430; 0.3275 0.4904 0.6918; 0.4980 0.7524 0.7189; 0.3370 0.6330 0.9359; 0.4784 0.9351 0.9334; 0.6675 0.9814 0.1835; 0.8451 0.2400 0.1785; 0.6679 0.1800 0.4782; 0.8362 0.4123 0.4738; 0.6731 0.0007 0.7107; 0.8400 0.2473 0.6991; 0.6650 0.1955 0.9344; 0.8536 0.4026 0.9356; 0.6319 0.5148 0.1924; 0.8187 0.7576 0.1964; 0.6781 0.6414 0.4393; 0.8302 0.9517 0.4358; 0.6637 0.4992 0.7092; 0.8363 0.7494 0.7036; 0.6830 0.6870 0.9350; 0.8748 0.9017 0.9334"}}, "run_times": ["one phase's search with PET-MAD, and its r²SCAN+rVV10 relaxations in our DFT code, 2 runs (96 atoms): 129 to 194 s each on 8 vCPUs (AMD EPYC).", "r²SCAN+rVV10 relaxations and responses to fields and strains, for 1 phase, in our DFT code (96 atoms): 1,749 s on 16 vCPUs (Intel Xeon).", "the phases relaxed again in r²SCAN, in our DFT code, with steps from PET-MAD (96 atoms): 85 s on 8 vCPUs (Intel Xeon).", "r²SCAN relaxations and responses to fields and strains, for 1 phase, in our DFT code (96 atoms): 672 s on 16 vCPUs (AMD EPYC 9755).", "the phases relaxed again in PBEsol, in our DFT code, with steps from PET-MAD (96 atoms): 84 s on 8 vCPUs (Intel Xeon).", "PBEsol relaxations and responses to fields and strains, for 1 phase, in our DFT code (96 atoms): 894 s on 16 vCPUs (Intel Xeon).", "the phases relaxed again in LDA, in our DFT code, with steps from PET-MAD (96 atoms): 36 s on 8 vCPUs (AMD EPYC).", "LDA relaxations and responses to fields and strains, for 1 phase, in our DFT code (96 atoms): 262 s on 16 vCPUs (AMD EPYC).", "HSE06 relaxations and responses to fields and strains, for 1 phase, in our DFT code (96 atoms): 138 s on one H100."]}